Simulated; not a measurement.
{"formula": "Sc8Ag2Sn", "space_group": "C2/m", "property": "Mössbauer parameters", "of": {"nucleus": "119Sn"}, "method": {"name": "r²SCAN", "program": "dft", "known_error": "In our tests its isomer shifts missed 27 measured ones by 0.12 mm/s on average, and its splittings were typically a quarter off, and too large for tin(II)."}, "notes": ["The parameters are for atoms at rest. Velocities are for the γ ray of 23.87 keV. The splitting has the sign of eQVzz, for the excited level's tabulated quadrupole moment Q of −132 mb (Stone, IAEA, INDC(NDS)-0833, 2021).", "The hyperfine field rests on the calculated magnetic order, leaves out its orbital and dipolar parts, and isn't given as a value. At Sb in Pd₂MnSb it was 15% too large (Phys. Rev. C 13, OSTI 7362589).", "The isomer shift is against CaSnO₃ or SnO₂, from the density at the nucleus by a straight line that is fitted to the measured shifts of 27 sites. How well it ranks similar crystals hasn't been tested.", "Spin–orbit coupling is left out, which can move the gradients at and beside Sn. In our tests it moved some heavy elements' by next to nothing, and Bi's in Bi₂Se₃ by over half.", "The gradients are those of the magnetic state, whose order, uneven filling of the orbitals or slight distortion can give a site a gradient or an asymmetry that the structure's symmetry forbids.", "Where the asymmetry is near 1, the signs and Vzz's axis say little."], "caution": "The crystal's structure or ground state is in some doubt; see the notes after the results.", "values": {"sites": {"Sn": {"isomer_shift_mm_per_s": 1.66, "quadrupole_splitting_mm_per_s": -0.59, "Vzz_1e21_V_per_m2": 6.28, "asymmetry": 0.91, "Vzz_axis": "along b", "contact_hyperfine_field_T": null}}}, "structure": {"cell": {"a": 15.566, "b": 4.714, "c": 7.563, "beta": 116.47}, "sites": [["Sc", "4i", 0.0996, 0, 0.464], ["Sc", "4i", 0.185, 0, 0.9581], ["Sc", "4i", 0.3397, 0, 0.7724], ["Sc", "4i", 0.4479, 0, 0.2636], ["Ag", "4i", 0.2977, 0, 0.3649], ["Sn", "2a", 0, 0, 0]], "relaxed_in": "r²SCAN", "starting_structure": "a calculated one from the Alexandria database"}, "ground_state": {"method": "r²SCAN", "program": "dft", "energy_above_hull_meV_per_atom": 53, "magnetic_order": "antiferromagnetic"}, "notes_on_the_results": {"notes": ["At Sn the calculation gives a contact hyperfine field of size 7.4 T.", "By Löwdin's projections, Sn's valence shell holds 1.47 s and 3.61 p electrons, of which the p orbital along the axis of Vzz holds 1.18 electrons, and the two across it 1.22 each on average. These counts move charge from anions to cations, so they compare only between sites with like neighbours, and to about 0.03 electron. In our tests an imbalance of under 0.2 electron followed the gradient poorly. In a few test crystals an s electron was worth about +3.6 mm/s of shift, and a p electron −0.4.", "The remaining notes are on the crystal's structure and ground state.", "DFT often gives a metal weak moments that the real one lacks, so this one's may not be real."]}, "run_times": {"this_property": ["r²SCAN single point with electric field gradients, 2 runs (22 atoms, spin-polarised): 2.5 min (192 k-points) and 7.4 min (432 k-points) on 16 vCPUs (AMD EPYC).", "r²SCAN single point (22 atoms, 240 k-points, spin-polarised): 4.6 min on 16 vCPUs (AMD EPYC).", "Together these used 3.9 vCPU-hours."]}}